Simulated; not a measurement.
{"formula": "CaFeSi4O10", "space_group": "P4/ncc", "property": "relaxed structure and formation energy", "method": {"name": "r²SCAN+U (U = 2.5 eV on Fe)", "program": "dft", "known_error": "On oxides and halides with a U in our tests, it missed measured formation enthalpies by 0.03 eV per atom and volumes by 1% on average. Its competing phases and elements may have used any of our builds. Put on one zero, their energies agreed within 0.13 meV per atom in nine of ten, but about one magnetic run in fifty ended in another state."}, "notes": ["A learned potential took the relaxation's first steps, and DFT finished it. No distortion of lower symmetry was looked for, except any that an order of spins or orbitals brings, so the crystal may be unstable against one.", "The hull is built from a list of measured and predicted phases of these elements, in the same method. Most of those were relaxed by a learned potential and then loosely by DFT, which in a few left the potential's cell as it was.", "The energies of the metals with a U, and of O₂, F₂ and Cl₂, each have a shift that is fitted to measured formation enthalpies.", "A label such as O1 counts that element's sites, in the structure's order.", "The formation energy is relative to fcc Ca, Fe's fitted energy, diamond Si and O₂'s fitted energy.", "Our list of phases has no other structure of this formula, so none was compared.", "The relaxed crystal is itself among the listed phases, one from the Materials Project.", "In our tests on oxides, the gap in r²SCAN with a U missed measured ones by 0.5 eV on average, and was about as often too wide as too narrow.", "r²SCAN+U can choose the wrong magnetic order, or give one to a crystal that really has none."], "caution": "Some of these results are doubtful; see the notes after them.", "structure": {"origin_choice": 2, "cell": {"a": 7.393, "c": 15.164}, "sites": [["Ca", "4b", 0.75, 0.25, 0], ["Fe", "4c", 0.25, 0.25, 0.0787], ["Si", "16g", 0.002, 0.0787, 0.3524], ["O", "8f", 0.5437, 0.4563, 0.25], ["O", "16g", -0.0002, 0.6454, 0.4185], ["O", "16g", 0.0005, 0.2038, 0.8726]], "relaxed_in": "r²SCAN+U (U = 2.5 eV on Fe)", "before_relaxation": {"source": "a calculated one from the Materials Project", "space_group": "P4/ncc", "origin_choice": 2, "cell": {"a": 7.476, "c": 15.384}, "sites": [["Ca", "4b", 0.75, 0.25, 0], ["Fe", "4c", 0.25, 0.25, 0.0801], ["Si", "16g", 0.0026, 0.0786, 0.3518], ["O", "8f", 0.5417, 0.4583, 0.25], ["O", "16g", 0.0003, 0.6448, 0.4176], ["O", "16g", 0.0014, 0.2044, 0.8719]]}}, "values": {"formation_energy_eV_per_atom": -2.987, "energy_above_hull_meV_per_atom": 15, "band_gap_eV": 3.69, "gap_is_direct": false, "least_direct_gap_eV": 3.85, "density_g_per_cm3": 2.95, "volume_Å3_per_atom": 12.95, "magnetic_order": "ferromagnetic", "kind_of_order_is_decided_in_this_method": false, "net_moment_μB_per_formula_unit": 4.0, "dimensions_of_bonding": 3, "is_polar": false, "nearest_neighbours_Å": {"Si–O": 1.59, "Fe–O": 2.0, "Ca–O": 2.35}, "neighbours": {"Ca": "8 O (4 at 2.35 and 4 at 2.70 Å)", "Fe": "4 O at 2.00 Å [FeO₄ square]", "Si": "4 O at 1.59 to 1.64 Å [SiO₄ tetrahedron, angles 104 to 114°]", "O1": "2 Si at 1.61 Å (176° apart)", "O2": "1 Si at 1.59 Å, 1 Fe at 2.00 Å (Si–O–Fe 128°) and 1 Ca at 2.35 Å", "O3": "2 Si at 1.63 and 1.64 Å (150° apart) and 1 Ca at 2.70 Å"}, "shortest_distances_of_other_pairs_Å": {"Si–Si": 3.15, "Ca–Si": 3.18, "Fe–Si": 3.24, "Ca–Fe": 3.88}, "lowest_mixture_of_other_formulas": [{"formula": "CaFeSi2O6", "space_group": "C2/c", "share_of_atoms": 0.625, "formation_energy_eV_per_atom": -2.93, "structure_is_from": "the Materials Project"}, {"formula": "SiO2", "space_group": "P3_221", "share_of_atoms": 0.375, "formation_energy_eV_per_atom": -3.12, "structure_is_from": "the Materials Project"}], "energy_above_that_mixture_meV_per_atom": 15}, "notes_on_the_results": {"notes": ["Another state ties with parallel spins, which are shown by convention.", "The lowest orders that were compared lie within 1 meV per magnetic atom of each other, so in this method the crystal would order only below about 10 K, if at all, unless other pairs of spins couple more strongly.", "Through its 8 O, Ca shares edges with 4 Si, and corners with 4 Fe and 4 Si. Through its 4 O, Fe shares corners with 4 Ca and 4 Si. Through its 4 O, Si shares an edge with 1 Ca, and corners with 1 Ca, 1 Fe and 3 Si (Si–O–Si 150 to 176°).", "The magnetic order is undecided, since the lowest states are too close to rank with confidence.", "The gap depends on the order: in r²SCAN+U and on the same k-points, another state, with opposed spins and no net moment, has a gap that is 0.15 eV wider.", "Occupations of the d shells' natural orbitals, out of 1 for each spin, with U = 2.5 eV on Fe: Fe, majority 1.00 × 3, 0.99, 0.97 and minority 0.92, 0.16, 0.05, 0.03 × 2.", "The electrons with a U may settle in several states, and this is the lowest that a search found in this cell.", "The band gap runs from the top of the valence bands at Γ in the minority spin to the bottom of the conduction bands at Γ in the other. The least direct gap within one spin lies at Γ."]}, "run_times": {"relaxation_and_ground_state": ["The learned potential PET-OMat, first guess at the structure, which DFT may not use (64 atoms): 17 s on 4 vCPUs (AMD EPYC).", "r²SCAN+U single point, 17 runs (spin-polarised): from 7 s (64 atoms, 8 k-points, light settings) to 62 s (64 atoms, 75 k-points) on 16 vCPUs (AMD EPYC), summing to 7.3 min.", "r²SCAN+U single point (64 atoms, 18 k-points, light settings): 23 s on 4 vCPUs (AMD EPYC).", "r²SCAN+U search for the lowest filling of the orbitals (64 atoms, 4 k-points, spin-polarised, light settings): 96 s on 16 vCPUs (AMD EPYC).", "r²SCAN+U search for the lowest filling of the orbitals (64 atoms, 4 k-points, spin-polarised, light settings): 48 s on 4 vCPUs (AMD EPYC).", "r²SCAN+U relaxation (64 atoms, 18 k-points, spin-polarised, 6 steps): 41 s on 16 vCPUs (AMD EPYC).", "r²SCAN+U single point with band energies, 2 runs (64 atoms, 75 k-points, spin-polarised): 27 s (bands at 3 k-points) and 64 s (bands at 16 k-points) on 16 vCPUs (AMD EPYC).", "Together these used 3.1 vCPU-hours."]}}